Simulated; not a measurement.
{"formula": "LaGaTiO5", "space_group": "C2/c", "property": "electronic permittivity and Born charges", "method": {"name": "HSE06 perturbation theory, with the ions held, on the structure from r²SCAN", "program": "dft", "known_error": "In our tests of HSE06 on 19 crystals without moments, the electronic permittivity was typically 2% from the measured one, and at worst 35% too low."}, "notes": ["The indices and the reflectance, at normal incidence, hold well below the gap and above the vibrations, and the polarisability is by Clausius and Mossotti's relation. A single permittivity is a mean over directions, and the single index and the reflectance follow from the mean electronic permittivity. The principal indices are listed lowest first, and the birefringence is their spread.", "Tensors have x along a and y in the plane of a and b, and a Born tensor is that of the atom at its site's listed position, with a row for each direction of the field. An element's sites are numbered in the structure's order.", "The structure's stability wasn't tested in HSE06.", "The remaining notes are on the crystal's structure and ground state.", "In a wide-gap oxide of Ti, V, Nb, Ta, Mo or W, the gap in r²SCAN is typically 0 to 15% below the measured edge of absorption, by our tests."], "values": {"electronic_permittivity": 4.33, "refractive_index": 2.08, "principal_refractive_indices": [2.054, 2.067, 2.122], "birefringence": 0.068, "reflectance_below_the_gap": 0.123, "electronic_polarisability_Å3_per_formula_unit": 12.8, "electronic_permittivity_tensor": [[4.22, 0, 0.01], [0, 4.27, 0], [0.01, 0, 4.5]], "born_charges_e": [{"site": "La", "mean": 4.12, "tensor": [[4.01, 0, 0.63], [0, 4.55, 0], [0.64, 0, 3.8]]}, {"site": "Ga", "mean": 3.03, "tensor": [[2.85, 0, 0.32], [0, 3.35, 0], [-0.24, 0, 2.88]]}, {"site": "Ti", "mean": 5.98, "tensor": [[5.91, -0.38, -0.79], [-0.18, 5.03, 0.38], [-0.25, 1.04, 7.0]]}, {"site": "O1", "mean": -3.14, "tensor": [[-1.85, 0, 1.56], [0, -2.45, 0], [1.6, 0, -5.13]]}, {"site": "O2", "mean": -2.47, "tensor": [[-2.21, 0.07, -0.08], [-0.05, -2.92, -0.47], [-0.12, -0.45, -2.27]]}, {"site": "O3", "mean": -2.52, "tensor": [[-3.24, -0.44, -0.77], [-0.49, -2.32, -0.05], [-0.76, -0.13, -2.01]]}]}, "structure": {"cell": {"a": 6.709, "b": 9.115, "c": 7.216, "beta": 112.3}, "sites": [["La", "4e", 0, 0.3304, 0.25], ["Ga", "4e", 0, 0.6842, 0.25], ["Ti", "4a", 0, 0, 0], ["O", "4e", 0, 0.0655, 0.25], ["O", "8f", 0.1034, 0.2029, 0.5965], ["O", "8f", 0.1937, 0.4435, 0.9256]], "relaxed_in": "r²SCAN", "starting_structure": "a calculated one from the Alexandria database"}, "ground_state": {"method": "r²SCAN", "program": "dft", "energy_above_hull_meV_per_atom": 30, "magnetic_order": "none"}, "run_times": {"this_property": ["HSE06 single point (16 atoms, 16 k-points): 11 s on 16 vCPUs (AMD EPYC).", "HSE06 DFPT permittivity and Born charges with their ground state (16 atoms, 16 k-points, further k-points of its own for the field's response): 67 s on 16 vCPUs (AMD EPYC).", "Together these used 21 vCPU-minutes."]}}